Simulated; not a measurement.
{"formula": "As2Te3", "space_group": "R-3m", "property": "shifts of the vibrations at Γ with pressure", "method": {"name": "harmonic modes at Γ, from force constants by displacements in r²SCAN+rVV10, in cells with 1% less and more volume, with the shape and atoms relaxed", "program": "The DFT code, with our own scripts for the modes and their slopes", "known_error": "In our tests on 14 insulators without moments, half of 62 measured slopes, all under 10 cm⁻¹ per GPa, were met within 0.4, and nine in ten within 1.1."}, "notes": ["A Grüneisen parameter is −d ln ν/d ln V, and a slope is that times the frequency over the bulk modulus, both at zero pressure and 0 K.", "Under 50 cm⁻¹ neither a Grüneisen parameter nor a slope counts as a value, since a small error in the forces can change them much.", "In our tests, two codes' Grüneisen parameters differed by up to 0.15 for lines above 170 cm⁻¹, and mostly by up to 0.4 for those from 90 to 150, and none under 90 was compared. For a line near 90 cm⁻¹ that pressure softens fast, they were −5.9 and −4.4.", "Polar modes are taken at their transverse frequencies.", "Wavevectors q are in the reciprocal axes of the conventional cell.", "The values leave out spin–orbit coupling.", "The remaining notes are on the crystal's structure and ground state.", "A real form can lie above another if it is made at high pressure or temperature. DFT can also misrank two forms, as r²SCAN puts rutile above anatase, and hcp Co above bcc."], "caution": "Some of these results are doubtful; see the notes after them.", "values": {"highest_mode_slope_cm-1_per_GPa": 1.2, "highest_mode_gruneisen_parameter": 0.16, "least_gruneisen_parameter_of_modes_from_50_cm-1": -0.21, "modes": [{"frequency_cm-1": 15, "symmetry": "Eu", "allowed_in": "infrared", "gruneisen_parameter": null, "slope_cm-1_per_GPa": null, "kinetic_energy_and_motion": "As 72%, Te 28%; stretches As–Te"}, {"frequency_cm-1": 56, "symmetry": "Eg", "allowed_in": "Raman", "gruneisen_parameter": 1.2, "slope_cm-1_per_GPa": 2.3, "kinetic_energy_and_motion": "Te 57%, As 43%"}, {"frequency_cm-1": 78, "symmetry": "A1g", "allowed_in": "Raman", "gruneisen_parameter": 1.1, "slope_cm-1_per_GPa": 3.1, "kinetic_energy_and_motion": "Te 75%, As 25%"}, {"frequency_cm-1": 109, "symmetry": "Eu", "allowed_in": "infrared", "gruneisen_parameter": 0.3, "slope_cm-1_per_GPa": 1.3, "kinetic_energy_and_motion": "Te 100%"}, {"frequency_cm-1": 120, "symmetry": "A2u", "allowed_in": "infrared", "gruneisen_parameter": 0.1, "slope_cm-1_per_GPa": 0.6, "kinetic_energy_and_motion": "Te 98%"}, {"frequency_cm-1": 134, "symmetry": "Eg", "allowed_in": "Raman", "gruneisen_parameter": 0.6, "slope_cm-1_per_GPa": 2.8, "kinetic_energy_and_motion": "As 57%, Te 43%; stretches As–Te"}, {"frequency_cm-1": 179, "symmetry": "A2u", "allowed_in": "infrared", "gruneisen_parameter": -0.21, "slope_cm-1_per_GPa": -1.3, "kinetic_energy_and_motion": "As 70%, Te 30%; stretches As–Te"}, {"frequency_cm-1": 206, "symmetry": "A1g", "allowed_in": "Raman", "gruneisen_parameter": 0.16, "slope_cm-1_per_GPa": 1.2, "kinetic_energy_and_motion": "As 75%, Te 25%; stretches As–Te"}], "bulk_modulus_GPa": 29, "percent_change_of_axes_for_1_percent_of_volume": {"a": 0.12, "c": 0.76}}, "measured": ["Measured: bulk modulus 37 GPa (295 K, synchrotron powder XRD in a diamond anvil cell)."], "structure": {"cell": {"a": 4.048, "c": 29.965}, "sites": [["As", "6c", 0, 0, 0.3949], ["Te", "3a", 0, 0, 0], ["Te", "6c", 0, 0, 0.2188]], "relaxed_in": "r²SCAN+rVV10", "starting_structure": "a calculated one from the Materials Project"}, "ground_state": {"method": "r²SCAN+rVV10", "program": "dft", "energy_above_hull_meV_per_atom": 17, "magnetic_order": "none"}, "notes_on_the_results": {"notes": ["In frozen waves, with the same functional and other k-points, the mode nearest to the one at 15 cm⁻¹ lies at 22i, so that frequency is doubtful.", "The lowest frequency is too near zero to tell whether the crystal would distort, since for such a vibration a real one under 20 cm⁻¹ can't be told from an imaginary one.", "Its harmonic spectrum, by frozen waves, has a mode of 25i cm⁻¹ at q = (1/2, 0, 1/2), so the crystal may distort at 0 K, and all of this is for the undistorted structure.", "The remaining notes are on the crystal's structure and ground state.", "The crystal lies 17 meV per atom above another structure of this formula, a measured one (COD 9017478) in space group C2/m, whose strongest bonds, judged by their lengths, form chains.", "In r²SCAN+rVV10, a gap as narrow as this crystal's is often half the real one, or less."]}, "run_times": {"this_property": ["r²SCAN+rVV10 relaxation in a fixed cell, 5 runs (5 atoms, 338 k-points): from 5 s (1 step) to 11 s (4 steps) on 16 vCPUs (AMD EPYC), summing to 38 s.", "r²SCAN+rVV10 finite-difference Γ-point phonons with their ground state, 4 runs (5 atoms): from 21 s (338 k-points) to 99 s (1,250 k-points) on 16 vCPUs (AMD EPYC), summing to 4.3 min.", "Together these used 80 vCPU-minutes."]}}